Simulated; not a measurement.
{"formula": "Zr3MnRu2", "space_group": "P4/mmm", "property": "orbital make-up of the electronic states", "method": {"name": "r²SCAN, with Löwdin's projections of the states", "program": "our DFT code", "known_error": "In our tests on 61 crystals, our DFT code and VASP agreed within 0.05 eV on a centre and 1 point on a share nine times in ten, but another choice of orbitals often changes a share by 10 to 60% of itself, and typically moves a centre by 0.1 eV, or by 0.3 for an early metal's d and 0.7 for a metal's p."}, "notes": ["Our DFT code projects the states on free atoms' orbitals, made orthogonal by Löwdin's method, and our own script averages over energy, so counts and shares are approximate.", "A shell's centre is the mean energy of the middle 80% of its filled states, over all its element's atoms, and its marks are the means around their 10% and 90% points. Its count includes its share of the bonds, so a formally empty shell has one too.", "Energies are from the Fermi level, and states are counted down to −12 eV, or −17 for Zr 4d. A shell may have gaps between its marks, so its centre is a mean and needn't be a level. Weight in a distant band can pull a mark far out, and the centre too.", "Densities of states are of both spins, and are converged to about 5%, except beside narrow peaks and in dips. Those at the Fermi level are averaged over about 0.1 eV, so beside a steep edge they take in its tail.", "The rest of the states lies in shells that aren't named, such as most elements' outer s, or in no orbital, as between the atoms. Most metals' empty p shells aren't projected on, so their neighbours' counts and shares take in part of that weight.", "The remaining notes are on the crystal's structure and ground state.", "r²SCAN can give a metal moments that are too large, or that the real one lacks, and can choose the wrong order."], "caution": "The crystal's structure or ground state is in some doubt; see the notes after the results.", "values": {"filled_shells": {"Zr 4d": {"electrons_per_atom": 3.0, "centre_eV": -2.56, "lower_mark_eV": -4.2, "upper_mark_eV": -0.6}, "Mn 3d": {"electrons_per_atom": 5.7, "centre_eV": -2.39, "lower_mark_eV": -3.5, "upper_mark_eV": -0.6}, "Ru 4d": {"electrons_per_atom": 7.4, "centre_eV": -2.74, "lower_mark_eV": -4.1, "upper_mark_eV": -1.5}}, "states_at_the_fermi_level_per_eV_per_atom": 0.49, "mean_states_per_eV_per_atom_in_ranges_from_the_fermi_level": {"−1.5 to 0 eV": 0.64, "−0.3 to 0 eV": 0.53, "0 to 0.3 eV": 0.64, "0 to 1.5 eV": 0.93}, "shares_at_the_fermi_level_percent": {"Zr 4d": 38, "Mn 3d": 23, "Ru 4d": 21, "the rest": 18}, "states_at_the_fermi_level_per_eV_per_atom_of_its_element": {"Zr 4d": 0.37, "Mn 3d": 0.68, "Ru 4d": 0.3}}, "structure": {"cell": {"a": 3.261, "c": 9.892}, "sites": [["Zr", "1a", 0, 0, 0], ["Zr", "2g", 0, 0, 0.3284], ["Mn", "1d", 0.5, 0.5, 0.5], ["Ru", "2h", 0.5, 0.5, 0.1633]], "relaxed_in": "r²SCAN", "starting_structure": "a calculated one from the Alexandria database"}, "ground_state": {"method": "r²SCAN", "program": "our DFT code", "energy_above_hull_meV_per_atom": 51, "magnetic_order": "antiferromagnetic"}, "notes_on_the_results": {"notes": ["Within 1.5 eV of the Fermi level the density of states, per eV and atom and averaged over about 0.1 eV, is highest (1.29) at the upper end of that range. Within 1.5 eV of the Fermi level it is lowest (0.45) at −0.75 eV.", "The remaining notes are on the crystal's structure and ground state.", "Against the structure on which the magnetic orders were first compared, the lowest one's relaxation strains the crystal by up to 2.2%."]}, "run_times": {"this_property": ["Our DFT code, r²SCAN single point with density of states (12 atoms, 363 k-points, 1,600-point k-mesh for the density of states, spin-polarised): 39 s on 16 vCPUs (AMD EPYC)."]}}